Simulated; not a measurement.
{"step": "ScBr3* → ScBr2* + Br*", "covered_by": "H*, 12 in the cell, or 10.3 a nm²", "face": "Al₃Sc(111)", "about": "Part of a network of reactions for the thermal atomic layer deposition of Al3Sc on itself. The slab was cut from the crystal at rev-vdW-DF2's lattice (a = 4.094 Å), and is 7.3 Å thick, with its lowest 50% of atoms held and Al and Sc outermost. In rev-vdW-DF2 it had the lowest surface energy of 9 endings of 5 low-index faces that aren't polar, each in its smallest cell, at chemical potentials midway between those of the film's equilibria with its two neighbouring solids. In rev-vdW-DF2's tests of this slab with Cl, CO and an adatom, a finer k-mesh than the energies' moved an energy of adsorption by up to 0.03 eV (2.3%), a wider cell (where the site was the same) by 0.04 eV (2.8%), and more held layers by 0.11 eV (7.6%), where the percentages are of those energies' mean size.", "method": "Plane-wave PAW DFT in our DFT code. rev-vdW-DF2 made the structures and vibrations, from starts that learned potentials proposed, and r²SCAN+rVV10, optB88-vdW and RPBE are single points on those structures. optB88-vdW is close kin to rev-vdW-DF2, so their agreement shows little. RPBE has no dispersion, so it binds large fragments too weakly, to the slab and to each other. A star marks what is adsorbed. Energies are electronic, with no zero-point energy unless they say so. PET-MAD ran with D3 dispersion. The slab is Al48Sc16, with its lowest 32 atoms held, in a cell of 1.16 nm² by 25 Å, with a dipole correction. Its k-mesh is 2×2 shifted for structures and 3×3 shifted for energies, which are extrapolated from a Gaussian smearing of 0.2 eV. Each energy had a search for lower electronic states. rev-vdW-DF2's also tested for a magnet, and the other methods have spin only where it found one. In a bond or a structure the slab's atoms are marked (s) and the layer's (l), and z is from the slab's highest atom under the layer alone. Atoms count as bonded within 1.22 times the sum of their covalent radii plus 0.1 Å, and hollows of different stacking aren't told apart. Wavenumbers are with the slab held still, so by the reduced mass the stretch of a bond to one of its atoms is too low, by up to about half where that atom is much the lighter. The layer is held still too, so the stretch of a heavy atom's bond to one of its light atoms can be several times too low. The layer's copies are spectators, and whatever the equation names is added to them. Every structure has that same count, which stay whole on the slab but are arranged anew, and its energy is taken against the layer alone, as its own search arranged it, which needn't be the lowest way. What is added can squeeze the spectators into the rest of a small cell, which can cost more than on a wide face at this coverage. Only a metal atom that is added, bare or in a complex, may bond to spectators, and not if one of its ligands is their like. Any other bond to one counts as another species, and so as another step. Whether such a layer would form, or last at a process's temperature, isn't tested here. Each reactant and product is at its lowest found, in a cell of its own with the whole layer. But ScBr3* was sought by landing the free molecule, so a lower form may lie behind a barrier. A path may pass through such a form, and the values still count from the given one.", "the_layer_alone_in_rev-vdW-DF2": {"copies_by_their_bonds": {"H to 2 Al and 1 Sc": 12}}, "search": "The learned potential PET-MAD began 18 scans and 40 guesses with the bonds half made, tried tops in 64 further arrangements of the spectators, and refined the lowest. DFT tried 3 of its lowest paths, and a lower one may exist. Moves between sites, of the spectators too, are taken to be faster than the step.", "known_errors": ["Against 15 barriers of small molecules on Ru, Rh, Ir and NiAl, derived from measurements (three are those of functionals that match molecular beams, one of them RPBE), the mean absolute error was 0.41 eV (46% of the mean size) in rev-vdW-DF2, 0.50 (55%) in r²SCAN+rVV10, 0.35 (39%) in optB88-vdW and 0.16 (18%) in RPBE. On average rev-vdW-DF2 put the 7 from the gas 0.56 eV (77%) too low, the 5 splittings on the surface 0.29 eV (31%) too low and the 3 recombinations 0.28 eV (22%) too high. In rev-vdW-DF2, 29 differences between them of over 0.2 eV (0.87 on average) were 58% off, and 86% had the right sign. So rev-vdW-DF2 missed our pass mark (0.2 eV and 25%, with differences under 50% off and 85% right in sign). RPBE met it. Trends between faces are barely tested. No measured case had a halogen, a precursor or a large ligand, or was on Mo or a silicide.", "In all 26 whole reactions that were checked against tabulated enthalpies (of metal halides, carbonyls and RuO₄), all four methods put the way from the gaseous precursor to the film too far uphill, by a mean 1.6 to 1.9 eV a molecule (47% to 57% of the mean size). Their spread doesn't show this error, and how it's shared among the steps is unknown.", "That check is of clean faces. Among spectators only two values were checked, water's binding among O on Ru and CO's barrier to burning among O on Rh (with 0.44 of a layer, against the measured 0.5), and the mean absolute error was 0.18 eV (20% of the mean size) in rev-vdW-DF2, 0.33 (37%) in r²SCAN+rVV10, 0.18 (21%) in optB88-vdW and 0.27 (30%) in RPBE. These are too few for a pass.", "A lower arrangement may exist. A fragment that is no step's reactant has seldom had such a start.", "Of 161 random states and tops on covered faces, a search twice as long from another seed found one lower by over 0.1 eV for 29 (18%), by 1.12 eV at most, and only a higher one for 25. It found one for 1 of the 2 that had none.", "In 14 random cases with no spin in the narrower cells, VASP's r²SCAN+rVV10 gave the saddles' heights over their two ends within 0.008 eV of this program's on average (1.0% of their mean size), and 0.04 eV at worst."], "outcome": "In DFT a rough band between a minimum of the reactants and one of the products showed no saddle above both, so the top is the highest minimum on it.", "top_above_the_reactants_eV": {"covered": {"r²SCAN+rVV10": 1.11, "optB88-vdW": 1.06, "RPBE": 1.0}, "clean": {"r²SCAN+rVV10": 0.87, "optB88-vdW": 0.81, "RPBE": 0.76}}, "top_above_the_free_molecule_eV": {"covered": {"rev-vdW-DF2": -1.56, "r²SCAN+rVV10": -1.56, "optB88-vdW": -1.73, "RPBE": -0.33, "range": "1.40 eV, 108% of their mean size (0.17 eV without RPBE)", "signs": "agree"}, "clean": {"r²SCAN+rVV10": -2.49, "optB88-vdW": -2.48, "RPBE": -1.22}}, "rise_of_the_top_from_the_clean_face_eV": {"r²SCAN+rVV10": 0.93, "optB88-vdW": 0.75, "RPBE": 0.89, "signs": "agree"}, "entrance": "PET-MAD pressed the molecule through the layer onto the slab and lifted it off in several ways, and DFT relaxed only the highest point of the lowest one or two, with the height of its centre held and springs that keep its bonds from stretching far, which can raise it. A point whose layer then moved by over 0.8 Å is passed over, so the easiest way in may be lower. It lay 3.5 Å from the slab, and at -0.55 eV against the free molecule in rev-vdW-DF2. So no clear barrier over the gas was seen, but the potential may hide one further in.", "rates": {"about": "By transition-state theory, at kT/h over the highest in free energy of the top and the two sides, with no tunnelling, diffusion or count of equivalent paths. Where two fragments meet, a constant is per site, and is to be multiplied by both coverages. The adsorbate's atoms vibrate harmonically on a rigid slab, with imaginary modes and those under 50 cm⁻¹ raised to that, which understates the entropy of what is loosely bound. They leave out the layer's own vibrations and the entropy of its arrangements. The products apart have no energy here, so no rise to them is counted.", "°C": [200, 300, 400], "forward": {"rev-vdW-DF2_zero_point_change_to_the_top_eV": 0.0, "rev-vdW-DF2_prefactor_over_the_top_at_300_°C_per_s": "2.6e+13", "log10_rate_constant_per_s": {"rev-vdW-DF2": [2.4, 4.4, 5.8], "r²SCAN+rVV10": [1.5, 3.7, 5.2], "optB88-vdW": [2.0, 4.1, 5.5], "RPBE": [2.7, 4.6, 6.0], "range": [1.2, 0.9, 0.8], "range_without_RPBE": [0.9, 0.7, 0.6]}}, "from_the_gas": {"about": "Of an ideal gas that is trapped at every collision, and then either leaves or takes this step, on 15 sites a nm². It assumes a free way to where the path begins, which may be a ready hole in the layer, so the real chance may be orders of magnitude lower.", "collisions_per_site_and_s_at_10_Pa": [4800.0, 4300.0, 4000.0], "log10_chance_per_collision_if_the_way_in_is_free": {"rev-vdW-DF2": [0.0, 0.0, 0.0], "r²SCAN+rVV10": [0.0, 0.0, 0.0], "optB88-vdW": [0.0, 0.0, 0.0], "RPBE": [-1.9, -2.2, -2.4], "range": [1.9, 2.2, 2.4], "range_without_RPBE": [0.0, 0.0, 0.0]}}}, "in_rev-vdW-DF2": {"apart": {"ScBr3*": "Sc to 3 Al; Br to 1 Sc (×3)"}, "along_the_path": {"before": {"eV_against_the_top_on_the_structures_mesh": -0.4, "parting_Sc1–Br3_Å": 2.69, "bonded": "Sc to 3 Al and 2 Sc; Br to 1 Sc (×3); Sc to a spectator's H (×3)"}, "top": {"eV_against_the_top_on_the_structures_mesh": 0.0, "parting_Sc1–Br3_Å": 4.53, "bonded": "Sc to 3 Al and 1 Sc; Br to 2 Al and 1 Sc; Br to 1 Sc; Sc to a spectator's H (×3)"}, "after": {"eV_against_the_top_on_the_structures_mesh": 0.0, "parting_Sc1–Br3_Å": 4.53, "bonded": "Sc to 3 Al and 1 Sc; Br to 2 Al and 1 Sc; Br to 1 Sc; Sc to a spectator's H (×3)"}}, "at_the_top": {"bonds_to_the_slab_Å": {"Sc1–Al(s)": [2.92, 2.98, 3.06], "Sc1–Sc(s)": [3.59], "Br3–Al(s)": [2.66, 3.02], "Br3–Sc(s)": [2.77], "Br4–Sc(s)": [2.91]}, "own_bonds_Å": {"Sc1–Br2": 2.46, "Sc1–Br4": 2.59}, "bader_charge_e": -0.34, "bader_charges_e": {"Sc1": 1.63, "Br2": -0.61, "Br3": -0.72, "Br4": -0.64}, "work_function_eV": {"the_layer_alone": 4.08, "with_it": 4.93}, "wavenumbers_cm-1": "20 29 31 40 71 73 88 120 131 206 254 316", "to_the_nearest_spectators_Å": ["Sc1–H(l) 1.99", "Sc1–H(l) 2.07", "Sc1–H(l) 2.07"], "structure_Å": "Sc1 0.00 0.00 2.18; Br2 -0.45 1.69 3.91; Br3 -3.29 -3.12 2.25; Br4 1.61 -1.86 3.00; Sc(s) 2.69 -1.49 0.32; Al(s) -0.14 -1.66 -0.23; Al(s) -1.76 1.12 -0.06; Al(s) 1.49 1.15 -0.14; Sc(s) -2.99 -1.42 0.09; Al(s) -4.56 -3.95 0.07; Al(s) -1.59 -3.92 -0.10; H(l) 1.77 0.30 1.31; H(l) -0.16 1.63 0.90; H(l) -1.90 -0.04 1.35"}}, "notes_on_the_results": {"doubts": ["Another path has a saddle in rev-vdW-DF2, at +0.37 eV from this top."]}, "run_times": ["a search for a fragment's layers with the learned potential PET-MAD (91 atoms): 872 s on 16 vCPUs (AMD EPYC).", "anneals by molecular dynamics, and relaxations with a learned potential, and not DFT (76 atoms): 127 s on one shared H100.", "relaxations with a learned potential, and not DFT (76 atoms): 1 s on one shared H100.", "rev-vdW-DF2 relaxation of a slab in our DFT code, 5 runs (76 atoms): 28 to 53 s each on 16 vCPUs (AMD EPYC).", "rev-vdW-DF2 single point on a slab in our DFT code, with a search for lower electronic states, 4 runs (76 to 80 atoms): 29 to 306 s each on 16 vCPUs (AMD EPYC, Intel Xeon).", "a search for a fragment's poses with the learned potential PET-MAD (68 atoms): 714 s on 16 vCPUs (AMD EPYC).", "a search for a step's saddles with the learned potential PET-MAD, 2 runs (68 to 80 atoms): 444 to 1,369 s each on 16 vCPUs (AMD EPYC, Intel Xeon).", "a search for a fragment's poses among spectators with the learned potential PET-MAD (80 atoms): 291 s on 16 vCPUs (Intel Xeon).", "rev-vdW-DF2 search for a saddle and its ends in our DFT code, with the learned potential PET-MAD choosing the steps (80 atoms): 1,424 s on 16 vCPUs (Intel Xeon).", "r²SCAN+rVV10 single point on a slab in our DFT code, with a search for lower electronic states, 2 runs (76 to 80 atoms): 120 to 267 s each on 16 vCPUs (Intel Xeon).", "optB88-vdW single point on a slab in our DFT code, with a search for lower electronic states, 2 runs (76 to 80 atoms): 31 to 36 s each on 16 vCPUs (AMD EPYC).", "RPBE single point on a slab in our DFT code, with a search for lower electronic states, 2 runs (76 to 80 atoms): 25 to 31 s each on 16 vCPUs (AMD EPYC).", "rev-vdW-DF2 force constants of an adsorbate by finite differences in our DFT code (80 atoms): 145 s on 16 vCPUs (AMD EPYC)."]}